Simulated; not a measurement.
{"formula": "ZrTi2Ni2Pd2As4", "space_group": "Pm", "property": "plasma frequency and Fermi velocity", "method": {"name": "r²SCAN", "program": "The DFT code and BoltzTraP2 26.3.1", "known_error": "In our tests on 28 metals, its plasma frequencies missed the measured ones by 13% in the median and were mostly too high, most of all in the magnets Fe and FeSn, at 1.7 and 2.6 times the measured."}, "notes": ["BoltzTraP2 interpolated the bands from 2352 irreducible k-points. The sums over the Fermi surface are at 300 K, without spin–orbit coupling. The plasma frequency is Drude's, unscreened. All electrons are taken to have one mean free path λ, which isn't calculated. Correlations that make electrons heavier are left out."], "caution": "Some of these results are doubtful; see the notes after them.", "structure": {"cell": {"a": 6.373, "b": 3.807, "c": 7.311, "beta": 90.73}, "sites": [["Zr", "1a", 0, 0, 0], ["Ti", "1b", 0.0741, 0.5, 0.6115], ["Ti", "1b", 0.5619, 0.5, 0.4904], ["Ni", "1a", 0.9181, 0, 0.3658], ["Ni", "1b", 0.1602, 0.5, 0.2568], ["Pd", "1a", 0.3809, 0, 0.7406], ["Pd", "1b", 0.6798, 0.5, 0.8756], ["As", "1a", 0.2942, 0, 0.4028], ["As", "1a", 0.792, 0, 0.6622], ["As", "1b", 0.2879, 0.5, 0.946], ["As", "1b", 0.7752, 0.5, 0.208]], "relaxed_in": "r²SCAN", "starting_structure": "a calculated one from the Open Quantum Materials Database"}, "values": {"plasma_frequency_eV": 0.79, "rms_fermi_velocity_1e5_m_per_s": 1.67, "resistivity_times_mean_free_path_1e-16_ohm_m2": 146, "lowest_plasma_frequency_eV": 0.57, "highest_plasma_frequency_eV": 0.96, "resistivity_times_mean_free_path_along_best_axis_1e-16_ohm_m2": 100, "resistivity_times_mean_free_path_along_worst_axis_1e-16_ohm_m2": 236}, "ground_state": {"method": "r²SCAN", "program": "dft", "energy_above_hull_meV_per_atom": 12, "magnetic_order": "none"}, "notes_on_the_results": {"notes": ["The plasma frequency is 0.96 eV along b, 0.78 at 7° from [10−1] and 0.57 along [101], with a root mean square of 0.79. On their own k-mesh, these sums have 0.14 states per eV and atom at the Fermi level.", "The resistivity times λ is 100 × 10⁻¹⁶ Ω m² along b, 158 at 8° from [10−1] and 236 along [101], with a harmonic mean of 146.", "In this method it has few carriers, whose number rests on a slight overlap of the bands, so these figures are only rough.", "The remaining notes are on the crystal's structure and ground state.", "The ground state's bands, in r²SCAN, touch or overlap only slightly, and that functional can close a real gap."]}, "run_times": {"this_property": ["r²SCAN single point with band energies, 8 runs (11 atoms, 240 k-points): from 21 s (bands at 124 k-points) to 66 s (bands at 1,176 k-points) on 16 vCPUs (AMD EPYC), summing to 5.5 min.", "BoltzTraP2, band interpolation and Boltzmann transport, 4 runs (11 atoms, 4 bands): from 3 s (124 irreducible k-points) to 24 s (2,352 irreducible k-points) on 4 vCPUs (Intel Xeon), summing to 34 s.", "Together these used 90 vCPU-minutes."]}}